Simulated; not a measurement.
{"formula": "Fe3C", "space_group": "Pnma", "property": "the elastic constants, and the bulk, shear and Young's moduli, in a hybrid", "method": {"name": "small strains in a hybrid, starting from the crystal as relaxed in HSEsol", "program": "dft", "run_in": "HSEsol", "as_run": ["There are no reliable elastic constants in HSEsol. By its stresses some strain costs next to nothing, or lowers the energy. That shows little in a magnet with next to no gap, since in our tests of HSE06 this calculation made 3 of 14 such crystals seem unstable, bcc Fe and fcc Ni among them."], "in_general": "The crystal is strained slightly along each independent direction, in the hybrid that relaxed it and its own magnetic order. Each cell's atoms are relaxed on a coarse k-mesh, and r²SCAN's change of stress on a fine one corrects for that, except in a magnetic or correlated insulator, or where a strain nearly closes r²SCAN's gap. The moduli are Hill's means at 0 K. The DFT code relaxes the crystal and each strained cell's atoms, and gives the stresses. Our own scripts combine them and fit the constants."}, "caution": "Some of these results are doubtful; see the notes after them.", "structure": {"cell": {"a": 5.227, "b": 6.385, "c": 4.695}, "sites": [["Fe", "4c", 0.0395, 0.25, 0.1704], ["Fe", "8d", 0.1778, 0.061, 0.6559], ["C", "4c", 0.3656, 0.25, 0.9455]], "relaxed_in": "HSEsol", "starting_structure": "a measured one from the Crystallography Open Database"}, "values": {"bulk_modulus_in_GPa": null, "shear_modulus_in_GPa": null, "Young's_modulus_in_GPa": null}, "notes_on_the_results": {"notes": ["There are no reliable elastic constants in HSEsol. By its stresses some strain costs next to nothing, or lowers the energy. That shows little in a magnet with next to no gap, since in our tests of HSE06 this calculation made 3 of 14 such crystals seem unstable, bcc Fe and fcc Ni among them.", "A linear fit to the stresses all the same gives, in GPa, C₁₁ = 300, C₁₂ = 122, C₁₃ = 95.9, C₂₂ = 395, C₂₃ = 94.9, C₃₃ = 286, C₄₄ = −26.4, C₅₅ = 96.2, C₆₆ = 80.3 (atoms relaxed under strains of about 2%, x along a and y in the plane of a and b). By those the crystal would be mechanically unstable. These numbers may be far off, and don't count as results."]}, "run_times": {"this_calculation": ["r²SCAN relaxation in a fixed cell for the elastic constants, 7 runs (16 atoms, 1,188 k-points, spin-polarised): from 6.2 min to 11 min (both of those: 6 steps) on 16 vCPUs, summing to 58 min.", "HSEsol relaxation in a fixed cell for the elastic constants, 7 runs (16 atoms, 36 k-points, spin-polarised): from 6.3 min (5 steps) to 23 min (8 steps) on 16 vCPUs, summing to 83 min.", "r²SCAN single point for the elastic constants, 13 runs (16 atoms, spin-polarised): from 32 s (36 k-points) to 56 s (54 k-points) on 4 vCPUs (Intel Xeon), summing to 9.9 min.", "r²SCAN single point for the elastic constants, 7 runs (16 atoms, 1,188 k-points, spin-polarised): 1.7 to 3.8 min each on 16 vCPUs, summing to 18 min.", "HSEsol single point for the elastic constants, 6 runs (16 atoms, 54 k-points, spin-polarised): 3.3 to 6.4 min each on 16 vCPUs, summing to 31 min.", "Together these used 51 vCPU-hours."]}}